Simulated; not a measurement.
{"formula": "InSn2Bi", "space_group": "P4/mmm", "property": "optical response and colour of a metal", "method": {"name": "r²SCAN+rVV10", "program": "dft", "known_error": "In our tests on 21 metals, its reflectance near 633 nm missed the measured one by 4 percentage points in the median, but by 19 to 28 in copper, TiN and AuAl₂, and in an earlier test by 38 in VN."}, "notes": ["The spectrum is that of independent particles, without local fields or spin–orbit coupling. The free electrons' damping isn't calculated, but taken as 0.1 eV. The transitions between bands are smeared by 0.1 eV, and their lifetimes, which would smooth peaks and dips, are left out.", "A reflectance is a flat surface's at normal incidence, and the colour is that of its mirror reflection in daylight. They and ε are means over polarisations. The film is free-standing and has that mean ε, and the sunlight is AM1.5G. The sphere is far smaller than the wavelength, and a value for a range is a mean over photon energy. The dip is the lowest clear local minimum from 390 to 750 nm, and its place is only rough.", "The lowest plasmon is taken as the first energy at which ε₁ rises through zero with an ε₂ under 2, or under 5 if that zero is sharp. The strongest peak of energy loss can lie far higher. Over 8 eV ε₁ often grazes zero, so the plasmon can be many eV wide, and another zero could have counted. Its energy hasn't been tested against measurement."], "caution": "The crystal's structure or ground state is in some doubt; see the notes after the results.", "structure": {"cell": {"a": 4.809, "c": 4.833}, "sites": [["In", "1a", 0, 0, 0], ["Sn", "2e", 0, 0.5, 0.5], ["Bi", "1c", 0.5, 0.5, 0]], "relaxed_in": "r²SCAN+rVV10", "starting_structure": "a calculated one from the Alexandria database"}, "values": {"unscreened_plasma_energy_of_free_electrons_eV": 7.76, "least_unscreened_plasma_energy_over_polarisations_eV": 7.45, "polarisation_of_plasmon_and_onset": "along c", "lowest_plasmon_eV": 12.79, "interband_onset_eV": null, "reflectance_percent": {"450 nm": 78, "550 nm": 79, "633 nm": 80, "650 nm": 81}, "permittivity_at_633_nm": {"ε1": -28, "ε2": 25}, "dip_in_reflectance": {"wavelength_nm": 580, "reflectance_percent": 78}, "interband_ε2": {"0.5 eV": 142, "0.75 eV": 52, "1 eV": 55, "1.25 eV": 55, "1.5 eV": 42, "2 eV": 24, "3 eV": 13, "5 eV": 1.7}, "plasmonic_quality_−ε1/ε2_at_633_nm": 1.1, "colour_CIELAB": {"L*": 91, "a*": -1, "b*": 0, "C*": 1}, "sunlight_absorbed_by_an_opaque_piece_percent": 17, "daylight_through_a_10_nm_film_percent": 11, "width_of_hyperbolic_range_eV": 0.0, "absorption_of_a_small_sphere_in_water_um2_per_um3": {"400 to 700 nm": 6.4, "700 to 1350 nm": 1.5}, "mean_interband_ε2_from_800_to_2500_nm": 60}, "ground_state": {"method": "r²SCAN+rVV10", "program": "dft", "energy_above_hull_meV_per_atom": 162, "magnetic_order": "none"}, "notes_on_the_results": {"notes": ["The DFT code found the electrons' ground state again for the spectrum, with its own PAW datasets, at the structure that an earlier build had relaxed. The spectrum's ε₁ includes, at each photon energy, the part from the empty bands above those that are summed, and from the atoms' cores where their datasets allow that.", "The free electrons' plasma energy is 7.76 eV (7.5 across c and 8.3 along c). The plasmon is given for light polarised along c, where the crystal conducts best. With the transitions between bands, the lowest plasmon lies at 12.79 eV, where that polarisation's ε₁ rises through zero and ε₂, with the free electrons' part, is 0.24.", "For light polarised along c, the ε₂ of the transitions between bands is already over 1 at 0.3 eV, the lowest energy that is looked at, so no onset is given. A clear window, in which it stays under 1 just above the plasmon, is looked for only where the plasmon lies under 5 eV.", "At 633 nm, depending on the polarisation, it reflects 79% across c and 82% along c, a contrast of 3 points.", "The absorption of a small sphere of it in water has no strong, clear peak between 0.5 and 5 eV, but rises to 43 μm² per μm³ by 5 eV. The sphere's plasmon needs ε₁ near −3.5 and a small ε₂.", "The remaining notes are on the crystal's structure and ground state.", "The crystal's relaxation moved far from the starting structure."]}, "run_times": {"this_property": ["r²SCAN+rVV10 single point with independent-particle optics (4 atoms, 588 k-points, 33 empty bands, k·p interpolation between 294 of the k-points): 28 s on 16 vCPUs (Intel Xeon)."]}}